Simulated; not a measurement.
{"formula": "FrLa2AgS4", "space_group": "Cmcm", "property": "spin–orbit splittings at the band edges", "method": {"name": "r²SCAN with spin–orbit coupling", "program": "dft", "known_error": "In our tests on 11 semiconductors with no atom heavier than tellurium, r²SCAN's split-off energies were typically 5% under the measured ones (in Carrier and Wei, arXiv:cond-mat/0403409), while its gaps are usually too narrow, and its spin splittings have had only one test against measurement (Sakano et al., arXiv:1205.3005)."}, "notes": ["The bands, and so the gap, were made self-consistent with spin–orbit coupling, with no atom moved.", "The crystal has an inversion, which with time reversal keeps every level twofold, so no band's spins are split.", "Coordinates of k are in the reciprocal axes of the conventional cell.", "The remaining notes are on the crystal's structure and ground state.", "Nearly all the compounds of Fr from which the hull is built are copies of like elements' compounds, so a missing competing phase is likelier than usual.", "r²SCAN+rVV10 puts Cu's and Ag's filled d levels too high, so such a compound's gap is typically 0.6 to 1.1 eV too narrow, and can close."], "values": {"r²SCAN_gap_without_the_coupling_eV": 1.79, "r²SCAN_gap_with_the_coupling_eV": 1.78, "valence_top_at": "near k = (0, 1, 0.27)", "conduction_bottom_at": "zone-boundary point k = (0, 1, 0)", "valence_spin_splitting_meV": 0, "valence_spin_splitting_coefficient_α_eV_Å": 0, "conduction_spin_splitting_meV": 0, "conduction_spin_splitting_coefficient_α_eV_Å": 0}, "structure": {"cell": {"a": 4.282, "b": 14.565, "c": 14.63}, "sites": [["Fr", "4c", 0, 0.1101, 0.25], ["Ag", "4c", 0, 0.8333, 0.25], ["La", "8f", 0, 0.3674, 0.0617], ["S", "4a", 0, 0, 0], ["S", "4c", 0, 0.4258, 0.25], ["S", "8f", 0, 0.2573, 0.6016]], "relaxed_in": "r²SCAN+rVV10", "starting_structure": "a guess, made by putting other elements into another crystal's structure, with its cell estimated from like compounds, by learned potentials and a fit to DFT's volumes"}, "ground_state": {"method": "r²SCAN+rVV10", "program": "dft", "energy_above_hull_meV_per_atom": 0, "magnetic_order": "none"}, "notes_on_the_results": {"notes": ["Without the coupling, neither edge is a threefold level that lies clear of the other bands, so no split-off energy is given."]}, "run_times": {"this_property": ["r²SCAN single point, 2 runs (16 atoms): 25 s (24 k-points) and 42 s (80 k-points) on 4 vCPUs (Intel Xeon).", "r²SCAN single point with band energies (16 atoms, 24 k-points, bands at 60 k-points): 11 s on 16 vCPUs (AMD EPYC).", "r²SCAN single point with band energies (16 atoms, 24 k-points, bands at 14 k-points): 47 s on 4 vCPUs (Intel Xeon).", "r²SCAN+SOC single point with band energies (16 atoms, 24 k-points, with a search for the band edges over many further k-points): 6.0 min on 16 vCPUs (AMD EPYC).", "Together these used 1.8 vCPU-hours."]}}